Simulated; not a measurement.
{"formula": "MgRh3B", "space_group": "Imm2", "property": "electric field gradients and quadrupole couplings", "method": {"name": "r²SCAN", "program": "dft", "known_error": "In our tests on 74 crystals, none a known magnet or with a U, 83 quadrupole couplings lay typically 10% from the measured ones, but small ones can be far off, and in four salts with nearly degenerate d orbitals Fe's Mössbauer splittings were mostly 1.6 to 3 times too large."}, "notes": ["The gradients are for atoms at rest. Vzz is the tensor's principal value of largest size. A coupling is the size of eQVzz/h, for the isotope's tabulated quadrupole moment Q (Stone, IAEA, INDC(NDS)-0833, 2021). A site's number counts its element's sites in the structure's order.", "The gradients are those of the magnetic state, whose order, uneven filling of the orbitals or slight distortion can give a site a gradient or an asymmetry that the structure's symmetry forbids. Where it makes a site's atoms differ, the largest is given. An NQR line leaves out the hyperfine field of that order, which would split it."], "caution": "Some of these results are doubtful; see the notes after them.", "structure": {"cell": {"a": 2.815, "b": 5.434, "c": 8.617}, "sites": [["Mg", "2a", 0, 0, 0], ["Rh", "2a", 0, 0, 0.4548], ["Rh", "4d", 0, 0.2592, 0.7285], ["B", "2b", 0, 0.5, 0.1487]], "relaxed_in": "r²SCAN", "starting_structure": "a calculated one from the Alexandria database"}, "values": {"sites": {"Mg": {"Vzz_1e21_V_per_m2": 1.38, "asymmetry": 0.96, "isotope": "25Mg", "quadrupole_coupling_size_MHz": 6.63, "highest_NQR_line_MHz": 1.77}, "Rh1": {"Vzz_1e21_V_per_m2": -2.42, "asymmetry": 0.54}, "Rh2": {"Vzz_1e21_V_per_m2": 4.86, "asymmetry": 0.43}, "B": {"Vzz_1e21_V_per_m2": 0.35, "asymmetry": 0.07, "Vzz_axis": "along c", "isotope": "11B", "quadrupole_coupling_size_MHz": 0.346, "highest_NQR_line_MHz": 0.173}}}, "ground_state": {"method": "r²SCAN", "program": "dft", "energy_above_hull_meV_per_atom": 72, "magnetic_order": "ferromagnetic"}, "notes_on_the_results": {"notes": ["By Löwdin's projections, B's p orbital along the axis of Vzz holds 0.85 electrons, and the two across it 0.85 each on average. These counts move charge from anions to cations, so they compare only between sites with like neighbours, and to about 0.03 electron. In our tests an imbalance of under 0.2 electron followed the gradient poorly.", "At Mg, Rh1 and Rh2, a coarser mesh of k-points may change the gradient by up to a quarter, or by 0.04 × 10²¹ V/m² where it is small.", "Where the asymmetry is near 1, Vzz's sign and axis say little.", "The remaining notes are on the crystal's structure and ground state.", "DFT often gives a metal weak moments that the real one lacks, so this one's may not be real."]}, "run_times": {"this_property": ["r²SCAN single point with electric field gradients, 2 runs (5 atoms, spin-polarised): 59 s (3,024 k-points) and 2.1 min (6,144 k-points) on 16 vCPUs (Intel Xeon).", "r²SCAN single point (5 atoms, 1,296 k-points, spin-polarised): 2.2 min on 4 vCPUs (Intel Xeon).", "Together these used 59 vCPU-minutes."]}}